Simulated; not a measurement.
{"formula": "RuMo2Se4", "space_group": "P-1", "property": "band gap", "method": {"name": "HSE06, without phonons or spin–orbit coupling, but for the values that name the coupling", "program": "dft", "known_error": "In our tests on 13 compounds of Ru, Rh or Os without moments, to which it gave under 2.3 eV, HSE06's gap was always wider than the measured one, by 0.35 eV on average."}, "values": {"band_gap_eV": 1.07, "gap_type": "direct", "valence_top_at": "Γ", "conduction_bottom_at": "Γ", "least_direct_gap_eV": 1.07, "band_gap_with_spin_orbit_eV": 0.99}, "measured": ["Measured on Mo4Ru2Se8 (Chevrel phase, R-3): band gap 1.3 eV."], "structure": {"cell": {"a": 6.708, "b": 9.285, "c": 9.807, "alpha": 90.03, "beta": 90.82, "gamma": 95.23}, "sites": [["Ru", "2i", 0.0503, 0.3204, 0.4107], ["Ru", "2i", 0.0896, 0.1063, 0.8383], ["Mo", "2i", 0.0416, 0.827, 0.915], ["Mo", "2i", 0.0833, 0.6058, 0.3478], ["Mo", "2i", 0.263, 0.5214, 0.5671], ["Mo", "2i", 0.2631, 0.0191, 0.0675], ["Se", "2i", 0.1214, 0.5817, 0.7979], ["Se", "2i", 0.1286, 0.0712, 0.3023], ["Se", "2i", 0.2144, 0.7532, 0.1326], ["Se", "2i", 0.2335, 0.2496, 0.6208], ["Se", "2i", 0.2767, 0.7848, 0.5049], ["Se", "2i", 0.2871, 0.2804, 0.9907], ["Se", "2i", 0.3688, 0.4466, 0.3232], ["Se", "2i", 0.3694, 0.9479, 0.8232]], "relaxed_in": "r²SCAN", "starting_structure": "a calculated one from the Alexandria database"}, "ground_state": {"method": "r²SCAN", "program": "dft", "energy_above_hull_meV_per_atom": 0, "band_gap_eV": 0.71, "magnetic_order": "none"}, "notes_on_the_results": {"notes": ["The gap with spin–orbit coupling is HSE06's, less the 0.08 eV that the coupling takes from the gap in r²SCAN on this structure."]}, "run_times": {"this_property": ["HSE06 single point with band energies (28 atoms, 20 k-points, bands at 7 k-points): 68 s on 32 vCPUs (Intel Xeon).", "HSE06 single point (28 atoms, 20 k-points): 48 s on 32 vCPUs (Intel Xeon).", "r²SCAN+SOC single point with band energies (28 atoms, 24 k-points, with a search for the band edges over many further k-points): 76 s on 16 vCPUs (Intel Xeon).", "Together these used 82 vCPU-minutes.", "Of these, the runs added for a study of the band edges with spin–orbit coupling (methods run: r²SCAN+SOC) used 20 vCPU-minutes.", "A calculation may also rest on runs that weren't added for it."]}}